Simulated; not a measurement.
{"formula": "Cs2W3O9(TeO3)", "space_group": "P6_3", "property": "relaxed structure and ground state", "method": {"name": "PBE0", "program": "dft", "in_general": "The crystal is relaxed with density functional theory in a plane-wave PAW code, using PBE0, a hybrid functional with a quarter of exact exchange, with spin. DFT starts from a learned potential's guess (PET-MAD or PET-OMat) where that lies near the starting structure, and from the starting structure too where the guess goes far. A few collinear magnetic orders are tried wherever a moment survives, and the relaxation keeps the starting symmetry unless such an order lowers it. All this is at 0 K, for perfectly ordered crystals, without zero-point energy, spin–orbit coupling, a Hubbard U or long-range dispersion forces. Here r²SCAN relaxes each crystal first and searches its magnetic orders. PBE0 then relaxes it again on a coarser k-mesh, and its energy is corrected to the usual mesh by the change that r²SCAN shows between the two. In HSE06, where we tested it, that leaves an error of about 2 meV per atom in an insulator, and up to 20 in a metal. Where both functionals give a crystal no moments and a gap of over 0.15 eV, and r²SCAN shows that the coarser mesh displaces its structure, that is corrected in the same way."}, "structure": {"cell": {"a": 7.325, "c": 12.768}, "sites": [["Cs", "2b", "1/3", "2/3", 0], ["Cs", "2b", "1/3", "2/3", 0.3678], ["W", "6c", 0.1463, 0.338, 0.6697], ["Te", "2a", 0, 0, 0.4388], ["O", "6c", 0.0902, 0.5483, 0.634], ["O", "6c", 0.1213, 0.2472, 0.1764], ["O", "6c", 0.1286, 0.8675, 0.5077], ["O", "6c", 0.1904, 0.3846, 0.8026]], "relaxed_in": "PBE0", "starting_structure": "a measured one from the Crystallography Open Database", "before_relaxation": {"space_group": "P6_3", "cell": {"a": 7.328, "c": 12.408}, "sites": [["Cs", "2b", "1/3", "2/3", 0], ["Cs", "2b", "1/3", "2/3", 0.3569], ["W", "6c", 0.1459, 0.3387, 0.6635], ["Te", "2a", 0, 0, 0.4269], ["O", "6c", 0.0883, 0.5483, 0.6253], ["O", "6c", 0.1226, 0.2493, 0.1731], ["O", "6c", 0.1284, 0.8664, 0.4988], ["O", "6c", 0.1942, 0.39, 0.8012]]}}, "values": {"volume_Å3_per_atom": 16.48, "density_g_per_cm3": 6.36, "formation_energy_eV_per_atom": -2.013, "band_gap_eV": 4.89, "least_direct_gap_eV": 4.89, "magnetic_order": "none"}, "measured": ["Measured at an unlisted temperature: a = 7.328 Å and c = 12.408 Å (Zhao et al., Crystal Growth & Design, 2015; COD 4513481). The relaxed volume is 2.8% larger. In the measured cell, the relaxed fractional coordinates put every atom within 0.08 Å of its measured place."], "notes_on_the_results": {"notes": ["Relaxed Cs₂W₃O₉(TeO₃): space group P6_3, 36 atoms in the primitive cell, 16.48 Å³ per atom, 6.36 g/cm³", "Neighbours: Cs1 has 15 O at 3.09 to 3.71 Å. Cs2 has 15 O (3 at 3.13 and 12 at 3.61 to 3.78 Å) [3 more O at 4.02 Å]. W has 6 O at 1.73 to 2.13 Å [WO₆ octahedron, uneven bonds, angles 80 to 100°]. Te has 3 O at 1.88 Å [TeO₃ trigonal pyramid]. O1 has 2 W at 1.84 and 2.03 Å (139° apart) and 1 Cs at 3.19 Å. O2 has 2 W at 1.83 and 2.03 Å (150° apart) and 2 Cs at 3.49 and 3.61 Å. O3 has 1 Te at 1.88 Å, 1 W at 2.13 Å (Te–O–W 131°) and 3 Cs (1 at 3.13, 1 at 3.68 and 1 at 3.71 Å). O4 has 1 W at 1.73 Å and 3 Cs (1 at 3.09, 1 at 3.76 and 1 at 3.78 Å). The shortest W–W distance is 3.62 Å.", "Formation energy: −2.013 eV per atom, from bcc Cs (space group Im-3m), bcc W (space group Im-3m), trigonal Te (space group P3_121) and O₂ molecules.", "Magnetism: no moments.", "r²SCAN had relaxed the crystal to 16.26 Å³ per atom.", "Band gap (PBE0): 4.89 eV, direct, at Γ. On this structure r²SCAN's gap is 3.26 eV, and direct."]}, "run_times": {"this_calculation": ["The learned potential PET-MAD, first guess at the structure, which DFT may not use (36 atoms): 14 s on 4 vCPUs (Intel Xeon).", "r²SCAN single point, 2 runs (36 atoms, 18 k-points): 34 s and 1.8 min (spin-polarised) on 4 vCPUs (Intel Xeon).", "r²SCAN single point, 2 runs (36 atoms, 75 k-points): 14 to 18 s each on 16 vCPUs.", "r²SCAN relaxation (36 atoms, 18 k-points, 7 steps): 29 s on 16 vCPUs (Intel Xeon).", "PBE0 relaxation (36 atoms, 18 k-points, 8 steps): 4.6 min on 16 vCPUs (Intel Xeon).", "r²SCAN single point with band energies (36 atoms, 32 k-points, bands at 24 k-points): 16 s on 16 vCPUs (AMD EPYC).", "r²SCAN single point with band energies (36 atoms, 32 k-points, bands at 3 k-points): 47 s on 4 vCPUs (Intel Xeon).", "PBE0 single point with band energies (36 atoms, 18 k-points, bands at 1 k-point): 86 s on 16 vCPUs (AMD EPYC).", "Together these used 2.2 vCPU-hours."]}}